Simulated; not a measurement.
{"formula": "AlO(OH)", "space_group": "Pnma", "property": "relaxed structure and ground state", "method": {"name": "optB88-vdW", "program": "VASP 6.6.1", "in_general": "The crystal is relaxed with density functional theory in VASP, a plane-wave PAW code, using optB88-vdW, a nonlocal van der Waals functional, with spin. DFT starts from a learned potential's guess (PET-MAD or PET-OMat) where that lies near the starting structure, and from the starting structure too where the guess goes far. A few collinear magnetic orders are tried wherever a moment survives, and the relaxation keeps the starting symmetry unless such an order lowers it. All this is at 0 K, for perfectly ordered crystals, without zero-point energy, spin–orbit coupling or a Hubbard U. VASP gives the energies, forces and stresses, and our own optimiser moves the atoms and the cell, with the stress corrected for the finite cutoff."}, "values": {"volume_Å3_per_atom": 7.5, "density_g_per_cm3": 3.32, "formation_energy_eV_per_atom": -2.514, "band_gap_eV": 5.73, "least_direct_gap_eV": 5.73, "magnetic_order": "none"}, "structure": {"cell": {"a": 9.485, "b": 2.864, "c": 4.419}, "sites": [["Al", "4c", 0.144, 0.25, 0.0476], ["O", "4c", 0.3021, 0.25, 0.7925], ["O", "4c", 0.4458, 0.25, 0.3036], ["H", "4c", 0.4107, 0.25, 0.0882]], "relaxed_in": "optB88-vdW", "starting_structure": "a measured one from the Crystallography Open Database", "before_relaxation": {"space_group": "Pnma", "cell": {"a": 9.425, "b": 2.845, "c": 4.401}, "sites": [["Al", "4c", 0.1446, 0.25, 0.0448], ["O", "4c", 0.3012, 0.25, 0.7877], ["O", "4c", 0.4465, 0.25, 0.303], ["H", "4c", 0.4124, 0.25, 0.0905]]}}, "measured": ["Measured at an unlisted temperature: a = 9.425 Å, b = 2.845 Å and c = 4.401 Å (Hill, Physics and Chemistry of Minerals, 1979; COD 9005758). The relaxed volume is 1.7% larger. In the measured cell, the relaxed fractional coordinates put every atom within 0.03 Å of its measured place."], "notes_on_the_results": {"notes": ["Relaxed AlO(OH): space group Pnma, 16 atoms in the primitive cell, 7.50 Å³ per atom, 3.32 g/cm³", "Neighbours: Al has 6 O at 1.87 to 1.99 Å [AlO₆ octahedron, angles 77 to 100°]. O1 has 1 H at 1.66 Å on another atom and 3 Al (2 at 1.87 and 1 at 1.88 Å). O2 has 1 H at 1.01 Å and 3 Al (2 at 1.98 and 1 at 1.99 Å). H has 1 O at 1.01 Å, and faces 1 O at 1.66 Å (O–H···O 161°). The shortest Al–Al distance is 2.86 Å.", "Formation energy: −2.514 eV per atom, from fcc Al (space group Fm-3m), O₂ molecules and H₂ molecules.", "Magnetism: no moments survive from a start with parallel spins.", "Band gap (optB88-vdW): 5.73 eV, direct, at Γ."]}, "run_times": {"this_calculation": ["VASP, optB88-vdW single point, 2 runs (16 atoms): 32 s (160 k-points) and 58 s (40 k-points, spin-polarised, light settings) on 32 vCPUs (AMD EPYC).", "The learned potential PET-OMat, finite-difference Hessian to precondition DFT's relaxation (16 atoms): 10 s on 4 vCPUs (AMD EPYC).", "VASP, optB88-vdW relaxation (16 atoms, 40 k-points, 3 steps): 49 s on 32 vCPUs (AMD EPYC).", "VASP, optB88-vdW single point with band energies (16 atoms, 80 k-points, bands at 122 k-points): 2.5 min on 32 vCPUs (AMD EPYC).", "Together these used 2.6 vCPU-hours."]}}